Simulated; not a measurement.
{"formula": "Ca2PtSi2", "space_group": "P4/mbm", "property": "orbital make-up of the electronic states", "method": {"name": "r²SCAN, with Löwdin's projections of the states", "program": "our DFT code", "known_error": "In our tests on 61 crystals, our DFT code and VASP agreed within 0.05 eV on a centre and 1 point on a share nine times in ten, but another choice of orbitals often changes a share by 10 to 60% of itself, and typically moves a centre by 0.1 eV, or by 0.3 for an early metal's d and 0.7 for a metal's p."}, "notes": ["Our DFT code projects the states on free atoms' orbitals, made orthogonal by Löwdin's method, and our own script averages over energy, so counts and shares are approximate.", "A shell's centre is the mean energy of the middle 80% of its filled states, over all its element's atoms, and its marks are the means around their 10% and 90% points. Its count includes its share of the bonds, so a formally empty shell has one too.", "Energies are from the Fermi level, and states are counted down to −12 eV, or −17 for Si 3p. A shell may have gaps between its marks, so its centre is a mean and needn't be a level. Weight in a distant band can pull a mark far out, and the centre too.", "Densities of states are of both spins, and are converged to about 5%, except beside narrow peaks and in dips. Those at the Fermi level are averaged over about 0.1 eV, so beside a steep edge they take in its tail.", "The rest of the states lies in shells that aren't named, such as most elements' outer s, or in no orbital, as between the atoms. Most metals' empty p shells aren't projected on, so their neighbours' counts and shares take in part of that weight.", "The empty d shell of Ca is projected on for the shares, and not for the counts.", "The d shell of Ca is wide enough to take in part of the neighbours' states, so its weight at the Fermi level can be too high.", "These states are calculated without spin–orbit coupling, which would split Pt 5d."], "caution": "The crystal's structure or ground state is in some doubt; see the notes after the results.", "structure": {"cell": {"a": 6.508, "c": 4.671}, "sites": [["Ca", "4g", 0.173, 0.673, 0], ["Pt", "2b", 0, 0, 0.5], ["Si", "4h", 0.3662, 0.8662, 0.5]], "relaxed_in": "r²SCAN", "starting_structure": "a calculated one from the Alexandria database"}, "values": {"filled_shells": {"Pt 5d": {"electrons_per_atom": 9.1, "centre_eV": -3.88, "lower_mark_eV": -5.4, "upper_mark_eV": -2.5}, "Si 3p": {"electrons_per_atom": 3.5, "centre_eV": -2.96, "lower_mark_eV": -6.2, "upper_mark_eV": -0.9}}, "states_at_the_fermi_level_per_eV_per_atom": 0.35, "mean_states_per_eV_per_atom_in_ranges_from_the_fermi_level": {"−1.5 to 0 eV": 0.35, "−0.3 to 0 eV": 0.2, "0 to 0.3 eV": 0.55, "0 to 1.5 eV": 0.48}, "shares_at_the_fermi_level_percent": {"Ca 3d": 58, "Si 3p": 16, "Pt 5d": 9, "the rest": 17}, "states_at_the_fermi_level_per_eV_per_atom_of_its_element": {"Ca 3d": 0.51, "Pt 5d": 0.16, "Si 3p": 0.14}}, "ground_state": {"method": "r²SCAN", "program": "our DFT code", "energy_above_hull_meV_per_atom": 81, "magnetic_order": "none"}, "notes_on_the_results": {"notes": ["Within 1.5 eV of the Fermi level the density of states, per eV and atom and averaged over about 0.1 eV, is highest (0.64) at +1.15 eV. It stays above half of that from −0.03 to +1.43 eV. Within 1.5 eV of the Fermi level it is lowest (0.18) at −0.20 eV.", "The remaining notes are on the crystal's structure and ground state.", "Another structure of this formula, one from OQMD in space group C2/m, lies 47 meV per atom below the crystal."]}, "run_times": {"this_property": ["Our DFT code, r²SCAN single point with density of states, 2 runs (10 atoms, 288 k-points, 1,400-point k-mesh for the density of states): 16 to 24 s each on 16 vCPUs (Intel Xeon).", "Of these, the runs added for the analysis of the shells (methods run: r²SCAN) used 4.3 vCPU-minutes.", "Of these, the runs added for the analysis of the Fermi level (methods run: r²SCAN) used 6.4 vCPU-minutes.", "A calculation may also rest on runs that weren't added for it."]}}